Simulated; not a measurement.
{"formula": "Sc10As3Se3", "space_group": "P-62m", "property": "magnetic ground state among collinear orders", "method": {"name": "r²SCAN", "program": "dft", "known_error": "On metals with no moment on V to Ni or in an f shell in our tests, it told rightly whether a magnet has a net moment or is an antiferromagnet in 4 of 7, gave moments to 7 of 18 that have no magnetic order, and made weak magnets' moments several times too large. Its competing phases and elements may have used one too. Put on one zero, their energies agreed within 0.13 meV per atom in nine of ten, but about one magnetic run in fifty ended in another state."}, "notes": ["The moments are spins alone, and a site's is that within a sphere whose radius is about 0.4 of its atom's shortest bond.", "A label such as Sc3 counts that element's sites, in the structure's order."], "caution": "Some of these results are doubtful; see the notes after them.", "structure": {"cell": {"a": 8, "c": 5.571}, "sites": [["Sc", "3f", 0.2537, 0, 0], ["Sc", "3g", 0.7456, 0, 0.5], ["Sc", "4h", "1/3", "2/3", 0.249], ["As", "3f", 0.6178, 0, 0], ["Se", "3g", 0.3802, 0, 0.5]], "relaxed_in": "r²SCAN", "starting_structure": "a calculated one from the Alexandria database"}, "values": {"magnetic_order": "antiferromagnetic", "kind_of_order_is_decided_in_this_method": true, "net_moment_μB_per_formula_unit": 0.0, "site_moments_μB": {"Sc3": [0.27, -0.27]}, "list_of_orders": [{"order": "the ground state's order (spins opposed in all of the Sc3–Sc3 pairs at 2.77 Å, none at 2.82 Å, all at 4.61 Å, none at 5.38 Å and all at 5.40 Å)", "energy_meV_per_magnetic_atom": -14.7}, {"order": "spins opposed in all of the Sc3–Sc3 pairs at 2.77 Å, none at 2.82 Å, 2/3 at 4.61 Å, 1/3 at 5.38 Å and 2/3 at 5.40 Å", "energy_meV_per_magnetic_atom": -14.3}, {"order": "spins opposed in all of the Sc3–Sc3 pairs at 2.77 Å, none at 2.82 Å, 1/3 at 4.61 Å, 2/3 at 5.38 Å and 1/3 at 5.40 Å", "energy_meV_per_magnetic_atom": -12.0}, {"order": "spins opposed in all of the Sc3–Sc3 pairs at 2.77 Å, none at 2.82 Å, none at 4.61 Å, all at 5.38 Å and none at 5.40 Å", "energy_meV_per_magnetic_atom": -8.9}, {"order": "parallel spins", "energy_meV_per_magnetic_atom": 0}]}, "ground_state": {"method": "r²SCAN", "program": "dft", "energy_above_hull_meV_per_atom": 105}, "notes_on_the_results": {"notes": ["By their coarse meshes of k-points, the list's energies can be several meV off.", "Spins are opposed in all of the Sc3–Sc3 pairs at 2.77 Å and in none at 2.80 Å. The pairs that Se bridges at over 140° are Sc–Se–Sc at 5.40 Å (141°), all opposed. DFT often gives a metal weak moments that the real one lacks, so this one's may not be real.", "This is the lowest state found from 18 collinear starts. The list's distances and energies, per magnetic atom, are from rougher runs with fewer k-points, on the structure relaxed from parallel spins. With the two compared states relaxed and with the full k-points, this state lies 15.7 meV per magnetic atom below parallel spins. The list leaves out further states, from +0.8 up. The atoms that count as magnetic here are 2/5 of the Sc."]}}